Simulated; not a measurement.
{"formula": "RhGa3", "space_group": "P4_2/mnm", "property": "relaxed structure and ground state", "method": {"name": "r²SCAN", "program": "dft", "in_general": "The crystal is relaxed with density functional theory in a plane-wave PAW code, using r²SCAN, a meta-GGA functional, with spin. DFT starts from a learned potential's guess (PET-MAD or PET-OMat) where that lies near the starting structure, and from the starting structure too where the guess goes far. A few collinear magnetic orders are tried wherever a moment survives, and the relaxation keeps the starting symmetry unless such an order lowers it. All this is at 0 K, for perfectly ordered crystals, without zero-point energy, spin–orbit coupling, a Hubbard U or long-range dispersion forces."}, "values": {"volume_Å3_per_atom": 17.28, "density_g_per_cm3": 7.5, "formation_energy_eV_per_atom": -0.432, "cohesive_energy_eV_per_atom": 3.92, "band_gap_eV": 0.0, "magnetic_order": "none"}, "structure": {"cell": {"a": 6.482, "c": 6.58}, "sites": [["Rh", "4f", 0.1597, 0.1597, 0], ["Ga", "4c", 0, 0.5, 0], ["Ga", "8j", 0.357, 0.357, 0.2489]], "relaxed_in": "r²SCAN", "starting_structure": "a calculated one from the Materials Project", "before_relaxation": {"space_group": "P4_2/mnm", "cell": {"a": 6.484, "c": 6.594}, "sites": [["Rh", "4f", 0.1601, 0.1601, 0], ["Ga", "4c", 0, 0.5, 0], ["Ga", "8j", 0.3571, 0.3571, 0.2493]]}}, "notes_on_the_results": {"notes": ["Relaxed RhGa₃: space group P4_2/mnm, 16 atoms in the primitive cell, 17.28 Å³ per atom, 7.50 g/cm³", "Neighbours: Rh has 8 Ga (4 at 2.44 and 4 at 2.57 Å) and 1 Rh at 2.93 Å. Ga1 has 2 Rh at 2.44 Å (180° apart) and 8 Ga (4 at 2.98 and 4 at 2.99 Å). Ga2 has 3 Rh (1 at 2.44 and 2 at 2.57 Å) and 5 Ga (1 at 2.62, 2 at 2.98 and 2 at 2.99 Å).", "Formation energy: −0.432 eV per atom, from fcc Rh (space group Fm-3m) and α-Ga (space group Cmce).", "Magnetism: no moments survive from a start with parallel spins.", "Band gap (r²SCAN): none, as the valence and conduction bands overlap, by at least 0.55 eV. The density of states at the Fermi level, averaged over about 0.1 eV, is 0.16 per eV per atom."]}, "run_times": {"this_calculation": ["r²SCAN single point, 4 runs (16 atoms): from 12 s (128 k-points, light settings) to 70 s (320 k-points) on 4 vCPUs, summing to 2.5 min.", "r²SCAN relaxation (16 atoms, 128 k-points, 7 steps): 16 s on 16 vCPUs (AMD EPYC).", "r²SCAN single point with band energies, 2 runs (16 atoms, 144 k-points): 20 s (bands at 271 k-points) and 21 s (bands at 98 k-points) on 16 vCPUs (AMD EPYC).", "r²SCAN single point with band energies, 2 runs (16 atoms, 144 k-points): 20 s (bands at 20 k-points) and 21 s (bands at 22 k-points) on 4 vCPUs (AMD EPYC).", "Together these used 28 vCPU-minutes."]}}